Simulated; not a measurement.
{"title": "Diffusion of Sc through NiSi, by Ni vacancies", "series": ["Guests in NiSi, on the Ni site", "Sc in silicides, on a metal's site"], "method": "Plane-wave PAW DFT in our DFT code, in a neutral periodic cell of the ideal crystal, of fixed size, at 0 K, with no zero-point energy or spin–orbit coupling. The learned potential PET-MAD-S 1.6 proposed starting structures, and gives none of the values. r²SCAN relaxed them with quicker settings: a 2×2×2 k-mesh, a smearing of 0.2 eV, coarser grids, larger cores for a host's late metals, and plane waves that fade out around 390 eV. r²SCAN's energies are single points at those structures, on a 6×6×6 mesh (interpolated from a coarser one) with that cutoff at 510 eV and a search for lower electronic and magnetic states, and are extrapolated from a smearing of 0.1 eV to none. PBEsol, RPBE and optB86b-vdW gave single points on the coarse mesh, with spin only where r²SCAN has moments and with those structures stretched to each one's own lattice, and take r²SCAN's correction for the mesh.", "search": "The potential found 39 forms and tried 156 paths between them. r²SCAN then made 37 relaxations, screened the saddles that could matter by single points, and made 39 climbing-image elastic bands, from bent starts. No saddle's vibrations were calculated. The search allows one vacancy, within 4.8 Å of the guest, and at most one host atom on a wrong site, so it leaves out clusters of vacancies. This is diffusion through the perfect lattice, while in a real film grain boundaries are often much faster.", "definitions": "The migration barrier is the highest saddle of the lowest path found on which the guest can travel without end, over the defect's lowest form. The pair has to travel as a whole, so the vacancy must also get round the guest, or leave it and come back. A binding energy is positive where the two attract. The activation energies are the highest saddle over the lone guest on its site, with and without the cost of making the vacancy, and hold at low temperature while few guests are paired. But where a vacancy costs less than the binding energy, most guests on these sites are paired in equilibrium, so the one with equilibrium vacancies counts from the pair, and equals the migration barrier. Clusters aren't allowed for. A guest that prefers another sort of site has to pay that difference too. A removed host atom goes to a reservoir at either of two limits. Each is where the host meets that pure element (face-centred cubic Ni; diamond-cubic Si) or, if that comes first, where the other element's vacancies cost nothing. Each method has its own limits, which are named as in r²SCAN. These are outer bounds, which ignore antisites, the host's other compounds and any that the guest would form. A relaxation volume is by how much the defect would swell the crystal at a fixed shape (which the bulk modulus also assumes), and directions are on the conventional cell's three axes.", "known_errors": "Against measurements, the main method's activation energies with equilibrium vacancies, taken at a pure element's chemical potential or midway between the two and not at these records' narrower limits, were 51% off on average (2.25 eV, and at worst 101% too high, for Mo in MoSi₂) for 10 cases in TiC, ZrC, NbC, NiAl, MoSi₂, TiSi₂, CoSi₂ and TiN, and 9 were too high. That misses our mark for the values. The other functionals erred alike. The cell's size and the search's limits explain a part. The rest, which wasn't tested, is probably that real samples are off stoichiometry, and diffuse by clusters of defects or along boundaries. So diffusion in a real film may be many decades faster. The barrier wasn't checked apart from the other terms. In tests, a final mesh 1.6 times as dense moved 9 barriers by 0.01 eV on average (0.4% of their size, and 0.03 eV at most), and 21 vacancies' formation energies by 0.03 eV on average (1.4% of their size, and 0.13 eV at most). Cells of twice the size moved 14 barriers by 0.09 eV on average (3.0% of their size, and 0.39 eV at most), and 12 vacancies' formation energies by 0.07 eV on average (2.3% of their size, and 0.29 eV at most). VASP in our DFT code's place moved 7 barriers by 0.01 eV on average (0.3% of their size, and 0.02 eV at most), and 4 vacancies' formation energies by 0.01 eV on average (0.3% of their size, and 0.02 eV at most). The search can miss a lower path or form. Of 53 routes that a test searched again, twice as hard and with other potentials, 4 ended with a saddle or a resting form over 0.1 eV lower, and 2 with one that much higher, by up to 23% of the barrier. Binding energies are less sure in proportion. The denser mesh moved 7 of them by 0.03 eV on average (9% of their size, and 0.06 eV at most), and the larger cells moved 10 by 0.04 eV (10%, and 0.14 eV at most).", "doubts": ["Some of these results are doubtful; see the notes after them."], "host": {"name": "NiSi", "structure": "MnP type", "space_group": "Pnma (62)", "r²SCAN lattice constants, Å": [5.113, 3.343, 5.57], "r²SCAN bulk modulus, GPa": 182, "supercell": "96 sites, at least 11.14 Å from their images", "formation energy, eV per atom": {"r²SCAN": -0.47, "PBEsol": -0.59, "RPBE": -0.46, "optB86b-vdW": -0.49}, "r²SCAN mean Bader charges, e": {"Ni": -0.53, "Si": 0.53}, "r²SCAN chemical potentials, in eV from the pure elements'": {"Ni-rich": {"Ni": 0.0, "Si": -0.95}, "Si-rich": {"Ni": -0.95, "Si": 0.0}}}, "values": {"migration barrier, eV": {"r²SCAN": 2.56, "PBEsol": 2.51, "RPBE": 2.18, "optB86b-vdW": 2.3}, "vacancy's formation energy, eV": {"against pure Ni": {"r²SCAN": 2.06, "PBEsol": 2.07, "RPBE": 1.89, "optB86b-vdW": 1.93}, "Ni-rich": {"r²SCAN": 2.06, "PBEsol": 2.07, "RPBE": 1.89, "optB86b-vdW": 1.93}, "Si-rich": {"r²SCAN": 1.11, "PBEsol": 0.89, "RPBE": 0.97, "optB86b-vdW": 0.95}}, "activation energy with equilibrium vacancies, eV": {"Ni-rich": {"r²SCAN": 3.47, "PBEsol": 3.53, "RPBE": 3.19, "optB86b-vdW": 3.37}, "Si-rich": {"r²SCAN": 2.56, "PBEsol": 2.51, "RPBE": 2.26, "optB86b-vdW": 2.39}}, "binding energy of the lowest pair, eV": {"r²SCAN": 1.15, "PBEsol": 1.04, "RPBE": 0.89, "optB86b-vdW": 0.86}, "activation energy at a fixed concentration of vacancies, eV": {"r²SCAN": 1.41, "PBEsol": 1.47, "RPBE": 1.29, "optB86b-vdW": 1.44}, "r²SCAN binding energy of a pair 4.18 Å apart, partly with the quicker settings, eV": 0.17, "the path's highest hop that moves the guest": {"note": "Only converged hops that the travel needs count here, and not any that merely lead to its start, so the printed path can have a higher one.", "in which": "the guest moves 1.48 Å", "its top over the lowest pair, eV": {"r²SCAN": 0.82, "PBEsol": 0.64, "RPBE": 0.64, "optB86b-vdW": 0.62}}, "directions": "That barrier is for travel along [0 1 0] or any equivalent. A vacancy that goes further than 4.8 Å from the guest wasn't tried, and might open more directions at that barrier.", "migration barrier in all three dimensions (an upper bound), eV": {"r²SCAN": 3.12, "PBEsol": 3.11, "RPBE": 2.8, "optB86b-vdW": 2.89}, "agreement": "r²SCAN, PBEsol, RPBE and optB86b-vdW put the migration barrier from 2.18 to 2.56 eV, a spread of 15% of r²SCAN's value."}, "rates": {"about": "Each is log₁₀ of a rate in s⁻¹, as ν exp(−E/kT) with that functional's energy. ν is 5.8 THz, the frequency in a sine-shaped well of the limiting hop's r²SCAN height, length and mass. That leaves out the entropy and the number of equivalent hops, which can add two or more decades, and an error of 0.1 eV is 0.75 decades at 400 °C.", "one pair's passages over the highest saddle": {"100 °C": {"r²SCAN": -21.9, "PBEsol": -21.1, "RPBE": -16.7, "optB86b-vdW": -18.4}, "400 °C": {"r²SCAN": -6.4, "PBEsol": -6.0, "RPBE": -3.6, "optB86b-vdW": -4.5}, "800 °C": {"r²SCAN": 0.7, "PBEsol": 1.0, "RPBE": 2.5, "optB86b-vdW": 1.9}}}, "the lowest form, in r²SCAN": {"form": "The guest lies off the sites, 0.86 Å from the nearest. Empty or shared sites: Si (0.9 Å from the guest), Ni (1.5 Å from the guest). An atom of Si (2.8 Å from the guest) stands on a site of Ni.", "guest's nearest atoms' distances, Å": {"Ni": [2.5, 2.55, 2.79, 2.86, 2.98, 3.19], "Si": [2.6, 2.66, 2.78, 2.83, 2.86, 2.91]}, "guest's Bader charge, e": 1.55, "guest's Bader volume, Å³": 10.1, "guest's moment, μB": 0.0, "relaxation volume, Å³": 6.2, "atoms around the guest (x y z from it, Å)": "Ni -0.54 -2.32 0.75; Ni 2.18 1.32 0.02; Si -1.44 1.35 -1.70; Si -2.20 -0.53 1.41; Si 1.13 1.25 2.21; Ni -0.36 -0.43 -2.73; Si 2.01 -0.46 -1.94; Ni -0.39 -0.49 2.79; Si 0.44 2.76 -0.59; Si -1.29 -2.15 -1.49; Ni 2.10 -2.11 0.00; Ni -2.97 1.16 0.04; Si 1.19 -2.12 2.18; Si 3.00 -0.42 1.29"}, "the highest saddle, in r²SCAN": {"on a hop in which": "an atom of Ni moves 2.1 Å", "that atom's nearest atoms' distances, Å": {"Si": [2.1, 2.15, 2.18, 2.56], "Ni": [2.43, 2.66], "Sc": [2.65]}, "guest's nearest atoms' distances, Å": {"Si": [2.51, 2.56, 2.58, 2.65, 2.71, 2.76, 2.96], "Ni": [2.65, 2.75, 2.97, 3.24]}, "guest's Bader charge, e": 1.45, "guest's Bader volume, Å³": 10.2, "guest's moment, μB": 0.0, "relaxation volume, Å³": 13.2, "atoms around the guest (x y z from it, Å)": "Si 1.71 -1.84 0.05; Si 1.66 1.95 -0.05; Si -2.34 0.07 -1.09; Ni -0.77 -0.56 -2.47; Si -1.08 -1.54 1.86; Si -1.09 1.69 1.82; Ni 2.47 0.09 1.19; Si 0.72 0.08 2.67; Si 1.06 0.44 -2.73; Ni -2.74 0.07 1.15; Ni -0.11 -3.18 0.62; Ni -0.12 3.31 0.56; Si 3.29 0.14 -1.00"}, "path": {"about": "Energies here are r²SCAN's with the quicker settings, over form A, which is the lowest with the final ones. These hops can be repeated without end, and each round advances the guest by 1.67 Å along [0 1 0] on average.", "forms": {"A": {"energy, eV": 0.0, "form": "The guest lies off the sites, 0.86 Å from the nearest. Empty or shared sites: Si (0.9 Å from the guest), Ni (1.5 Å from the guest). An atom of Si (2.8 Å from the guest) stands on a site of Ni."}, "B": {"energy, eV": 1.39, "form": "The guest lies off the sites, 0.92 Å from the nearest. Empty or shared sites: Si (0.9 Å from the guest), Ni (1.5 Å from the guest), Ni (1.9 Å from the guest). An atom of Si (2.8 Å from the guest) stands on a site of Ni. An atom of Ni (2.8 Å from the guest) lies off the sites, 2.13 Å from an atom of Si."}, "C": {"energy, eV": 0.64, "form": "The guest lies off the sites, 0.93 Å from the nearest. Empty or shared sites: Ni (0.9 Å from the guest), Si (1.5 Å from the guest). An atom of Si (2.5 Å from the guest) stands on a site of Ni."}, "D": {"energy, eV": 0.93, "form": "The guest lies off the sites, 0.96 Å from the nearest. Empty or shared sites: Ni (1.0 Å from the guest), Si (1.5 Å from the guest), Ni (2.0 Å from the guest). An atom of Si (2.7 Å from the guest) lies off the sites, 2.15 Å from an atom of Ni."}, "E": {"energy, eV": 0.76, "form": "The guest is on a site of Ni, 0.64 Å from its centre. Empty site: Ni (2.1 Å from the guest)."}, "F": {"energy, eV": 2.12, "form": "The guest is on a site of Ni, 0.59 Å from its centre. Empty or shared sites: Ni (2.3 Å from the guest), Ni (2.3 Å from the guest). An atom of Ni (2.7 Å from the guest) lies off the sites, 2.13 Å from an atom of Si."}}, "hops": [{"from": "A", "to": "B", "in which": "an atom of Ni moves 2.12 Å", "top, eV": 1.92}, {"from": "B", "to": "C", "in which": "an atom of Ni moves 2.16 Å and the guest moves 1.18 Å", "top, eV": 2.38}, {"from": "C", "to": "D", "in which": "an atom of Si moves 2.05 Å", "top, eV": 1.27}, {"from": "D", "to": "E", "in which": "an atom of Si moves 1.42 Å", "top, eV": 1.15}, {"from": "E", "to": "F", "in which": "an atom of Ni moves 2.1 Å", "top, eV": 2.57}, {"from": "F", "to": "E", "in which": "an atom of Ni moves 2.1 Å", "top, eV": 2.57}, {"from": "E", "to": "E", "in which": "the guest moves 1.48 Å", "top, eV": 0.84}, {"from": "E", "to": "D", "in which": "an atom of Si moves 1.42 Å", "top, eV": 1.15}, {"from": "D", "to": "C", "in which": "an atom of Si moves 2.05 Å", "top, eV": 1.27}, {"from": "C", "to": "B", "in which": "an atom of Ni moves 2.16 Å and the guest moves 1.18 Å", "top, eV": 2.38}, {"from": "B", "to": "A", "in which": "an atom of Ni moves 2.12 Å", "top, eV": 1.92}]}, "notes_on_the_results": {"doubts": ["A host atom's hop limits the path, and atoms can take wrong sites well under its top. Cycles with two host atoms on wrong sites weren't tried, so the barrier is an upper bound.", "The host's atoms are arranged otherwise in the lowest pair than round the lone vacancy. The other methods take r²SCAN's choice for each, which may itself make their binding energies differ."]}, "run_times": ["r²SCAN relaxation of the perfect supercell, in our DFT code (96 atoms): 26 s on 16 vCPUs (AMD EPYC).", "r²SCAN single points at the full cutoff, on the fine mesh with a search for lower electronic states, and on the coarse mesh, in our DFT code, 2 runs (95 to 96 atoms): 656 to 934 s each on 16 vCPUs (AMD EPYC).", "single points in PBEsol, RPBE, optB86b-vdW, in our DFT code, 2 runs (95 to 96 atoms): 66 to 83 s each on 8 vCPUs (AMD EPYC).", "relaxations of a reference crystal or molecule in each functional, in our DFT code, 8 runs (1 to 8 atoms): 6 to 66 s each on 8 vCPUs (AMD EPYC).", "a search for forms and paths with the learned potential PET-MAD-S 1.6, which only proposes structures (95 atoms): 2,253 s on 8 vCPUs (AMD EPYC).", "a stretch of the search for the lowest path, which is many r²SCAN relaxations and elastic bands, in our DFT code (95 atoms): 515 s on one H100.", "r²SCAN single points at the full cutoff, on the fine mesh with a search for lower electronic states, and on the coarse mesh, in our DFT code, 9 runs (95 to 96 atoms): 39 to 46 s each on one H100.", "single points in PBEsol, RPBE, optB86b-vdW, in our DFT code, 2 runs (95 to 96 atoms): 15 to 40 s each on one H100.", "a search for single sites' forms with the learned potential PET-MAD-S 1.6, which only proposes structures, 2 runs (95 to 96 atoms): 126 to 270 s each on 4 vCPUs (AMD EPYC).", "r²SCAN relaxations of one site, in our DFT code, 2 runs (95 to 96 atoms): 30 to 79 s each on 8 vCPUs (AMD EPYC)."]}